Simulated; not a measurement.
{"subject": "A step of wet etching: the Si–Si bond of SiHF₂–SiH₃, attacked in water by H₂O₂ with HF, as an oxidant, with 3 further water molecules", "context": "The cluster is a free molecule that stands for one site of silicon, with no lattice to hold it. The etchant is met in mixtures of HF and H₂O₂. Clusters and etchants are crossed systematically, so this needn't be a workable etch, and one step's rate isn't a film's etch rate.", "cluster_smiles": "F[SiH:1](F)[SiH3:2]", "etchant_smiles": "[OH:3][OH:4].F", "numbered_atoms": "1 is the centre, 2 leaves it, and 3 or an atom like it attacks, and parts from 4. Protons on N, O, S and halogens are free to move, so the names are of the starting forms.", "total_charge": 0, "method": {"search": "A learned potential (OrbMol-v2), with a correction for the solvent that we fitted to DFT, searched at random for the complexes, intermediates and saddles, with protons passing directly or by way of the other molecules. It kept only paths on which the named etchant breaks the named bond, though a water may bind the centre too, and which leave the cluster's other bonds whole. So an attack by another of the molecules, on another bond or on a capping group may be faster. Most of that search ran on a quicker network that we taught to copy the potential, which then refined the lowest. All structures are closed shells, so no path by way of radicals, or of the solid's own electrons and holes, was searched.", "structures_and_vibrations": "B3LYP-D4 in PySCF, in a C-PCM continuum of water with SMD's radii (but at least 2 Å for metals), then converged the lowest candidates, followed each saddle downhill to both its ends by relaxations in short steps, and gave the vibrations, by differences of its forces. Its basis is def2-SVP on H to F, and def2-TZVP on heavier atoms without the main groups' f functions, with diffuse functions on N, chalcogens and halogens. Every structure, vibration and energy here is from DFT or beyond. ", "energies": "Final energies are single points by PySCF, in the def2-TZVPD basis with density fitting, in SMD's continuum of water at 25 °C, with SMD18's radii for Br and I and at least 2 Å for each metal. Elements past Kr have def2's scalar-relativistic core potentials, and there is no other relativity, no spin–orbit coupling and no counterpoise correction. The second continuum is C-PCM, with 1.2 times the van der Waals radii (1.32 Å for H, and at least 2.4 Å for metals) and no surface tensions. The values in a vacuum are on the same structures. There most ions with two or more negative charges don't bind their last electrons, which only the basis holds in. CCSD(T) is a composite estimate of its basis limit in a vacuum, with ωB97M-V's solvation energy added: Hartree–Fock in quadruple zeta, MP2's correlation extrapolated from triple and quadruple zeta (both by PySCF), and Psi4's DLPNO-CCSD(T) less its local MP2 in triple zeta, with its normal cut-offs, but for a tight one on pairs and looser ones on triples. The bases are jun-cc-pV(n+d)Z for H, B to F and Al to Cl, cc-pwCVnZ for the d block, and aug-cc-pwCVnZ less its highest diffuse shell for the heavier p block, with core potentials from Cu on. The d block's outer cores and the heavier p block's d shells are correlated, and other cores are frozen. On 14 small reactions of ours, the local approximation was 0.014 eV (0.6% of their mean size) from canonical CCSD(T) on average, and at most 0.04 eV (3%), and bound every complex a little too weakly.", "charges_and_bond_orders": "Charges, Wiberg's bond orders (both in intrinsic atomic orbitals) and frontier levels are ωB97M-V's in SMD. Atoms are numbered by their lines in that point's own structure, and angles are in degrees.", "free_energies": "A free energy adds to each method's energy the zero-point and thermal terms of a rigid rotor and harmonic oscillator, with Grimme's free-rotor entropy for soft modes, at 1 mol/L. Each state is the lowest arrangement that was found for it, with no symmetry number or entropy of conformers, so values are for one bond. Changes of conformer and of hydrogen bonds, the moves of protons away from an intermediate's centre or within the reactants' and products' complexes, and a metal's uptake of water are all taken to be fast.", "barriers_and_rates": "The barrier is the largest rise in free energy along the path, from the separate reactants, their complex, or any intermediate that is reached before that rise's top. B3LYP-D4, with estimated thermal terms, judges which minima off the path are so reached. But where such a minimum seemed deep enough to raise the barrier, and its way in lay within about 30 kJ/mol of that top, ωB97M-V at 25 °C settles it for all methods. Every method's barrier is along the path that is lowest by ωB97M-V, which needn't be its own lowest. Rates are Eyring's, with no tunnelling or recrossing. The continuum is that of pure water at 25 °C at every temperature, which is a rough stand-in for a hot or concentrated bath, and its own entropy is counted in the energy. Bringing molecules together costs a gas's entropy here, so a barrier from the separate reactants probably grows too fast with temperature, by roughly 15 kJ/mol in 100 K, and these rates give no reliable activation energy."}, "known_errors": "These calculations missed their check against measurements, in every method. On 31 measured rates of molecules in water, ωB97M-V's barriers are 13 kJ/mol (17%) off on average, which is over a hundredfold in rate. It orders 49 of 53 clearly different pairs of molecules' rates rightly, but its differences are about as far off as the measured ones are large. Against 19 etch rates of Si, Ge and their compounds, each taken as one site's barrier, it's 27 kJ/mol (30%) off, and orders only 16 of 21 clear pairs rightly, so it doesn't predict selectivities. Its 22 activation energies are 30 kJ/mol (51%) too low on average. No molecule tested an oxidation, fluoride's attack on Si, or any bond of Si or Ge but Si–O, and nothing tested HfO₂, ZrO₂, a low-k film or any III–V compound but AlN. For Si–Si and Si–H bonds, ωB97M-V's barriers are 4 kJ/mol (5%) off on average against five etch rates of silicon, in baths with no oxidant. In our oxidations by peroxides, ωB97M-V is on average 14 kJ/mol (about 12% of the barrier) above CCSD(T) at 100 highest saddles whose O–O is over 1.7 Å, by up to 49, but on average level with it at 292 shorter ones. So a barrier with a long O–O is probably too high, and its choice between two mechanisms with unlike O–O lengths is unreliable. The products' complex is the lowest oxidised form that was found, which may lie further steps beyond the last saddle. In our own tests, three new searches in place of the one, with an earlier and less thorough way of following them up, moved 102 barriers by 4 kJ/mol (6%) on average, 13 of them by over 10, and by at most 26. Converging and vibrating the structures again in a triple-zeta basis on every atom moved 21 smaller cases' barriers by 1.2 kJ/mol (1.4%) on average, and by at most 4. The forces leave out the grid's response. Adding it, on a finer grid, moved 34 structures' free energies by 0.3 kJ/mol on average (0.4% of a typical barrier), and by at most 3.", "separate_reactants": {"about": "The zero of every level is the cluster alone at 1 mol/L, and the etchant together with its waters at 1 mol/L, each in the continuum. That leaves out the coming together of HF and H₂O₂ from a dilute bath, whose free energy is +10 kJ/mol by ωB97M-V at 1 mol/L, from three waters round each.", "cluster": {"centre": "Si2", "centre's_charge": 1.35, "centre's_neighbours": [{"atoms": "Si2–Si4", "group": "SiH₃, which leaves", "length_ang": 2.346, "bond_order": 0.95, "charge": 0.35}, {"atoms": "Si2–F1", "group": "F", "length_ang": 1.621, "bond_order": 0.63, "charge": -0.59, "hydrogen_bonds_accepted": 0, "angle_from_the_leaving_atom": 110}, {"atoms": "Si2–F3", "group": "F", "length_ang": 1.621, "bond_order": 0.63, "charge": -0.59, "hydrogen_bonds_accepted": 0, "angle_from_the_leaving_atom": 109}, {"atoms": "Si2–H5", "group": "H", "length_ang": 1.476, "bond_order": 0.89, "charge": -0.18, "angle_from_the_leaving_atom": 119}], "highest_filled_eV": -10.514, "lowest_empty_eV": 1.002}, "etchant_with_its_waters": {"molecules": "H₂O₂ + HF + 3 H₂O", "highest_filled_eV": -10.851}}, "mechanism": "oxidation in several steps", "lowest_path_found": [{"point": "the reactants' complex", "molecules": "Si₂H₄F₂ + H₂O₂ + HF + 3 H₂O", "free_energy_at_25_C_kJ_per_mol": {"ωB97M-V": 19.3, "PBE0-D3(BJ)": 25.4, "r²SCAN-D4": 21.6, "LC-ωPBE-D3(BJ)": 21.4, "CCSD(T)": 25.1, "ωB97M-V in C-PCM": 20.2}, "energy_without_thermal_terms_by_ωB97M-V_kJ_per_mol": -31.1, "centre": "Si2", "centre's_charge": 1.31, "centre's_neighbours": [{"atoms": "Si2–Si4", "group": "SiH₃, which leaves", "length_ang": 2.339, "bond_order": 0.95, "charge": 0.35}, {"atoms": "Si2–F1", "group": "F", "length_ang": 1.633, "bond_order": 0.6, "charge": -0.6, "hydrogen_bonds_accepted": 0, "angle_from_the_leaving_atom": 108}, {"atoms": "Si2–F3", "group": "F", "length_ang": 1.631, "bond_order": 0.61, "charge": -0.59, "hydrogen_bonds_accepted": 0, "angle_from_the_leaving_atom": 109}, {"atoms": "Si2–H11", "group": "H", "length_ang": 1.466, "bond_order": 0.88, "charge": -0.18, "angle_from_the_leaving_atom": 124}]}, {"point": "saddle 1", "what": "Between the two ends of its descents, Si2–O6 forms and H16 moves from O6 to O8.", "unstable_mode_per_cm": "505i", "that_mode_mostly_changes": ["O6–H16", "O8–H16"], "free_energy_at_25_C_kJ_per_mol": {"ωB97M-V": 35.7, "PBE0-D3(BJ)": 33.3, "r²SCAN-D4": 22.7, "LC-ωPBE-D3(BJ)": 36.4, "CCSD(T)": 46.4, "ωB97M-V in C-PCM": 44.6}, "energy_without_thermal_terms_by_ωB97M-V_kJ_per_mol": -14.6, "note": "By ωB97M-V, with the thermal terms, it lies under a neighbouring minimum, and so is no barrier from that side.", "centre": "Si2", "centre's_charge": 1.3, "centre's_neighbours": [{"atoms": "Si2–Si4", "group": "SiH₃, which leaves", "length_ang": 2.359, "bond_order": 0.91, "charge": 0.31}, {"atoms": "Si2–F1", "group": "F", "length_ang": 1.658, "bond_order": 0.57, "charge": -0.59, "hydrogen_bonds_accepted": 1, "angle_from_the_leaving_atom": 118}, {"atoms": "Si2–F3", "group": "F", "length_ang": 1.698, "bond_order": 0.5, "charge": -0.65, "hydrogen_bonds_accepted": 0, "angle_from_the_leaving_atom": 92}, {"atoms": "Si2–O6", "group": "OH(O)", "length_ang": 1.951, "bond_order": 0.38, "charge": -0.43, "hydrogen_bonds_accepted": 0, "angle_from_the_leaving_atom": 87}, {"atoms": "Si2–H11", "group": "H", "length_ang": 1.474, "bond_order": 0.87, "charge": -0.2, "angle_from_the_leaving_atom": 128}], "other_changing_bonds": [{"atoms": "O6–H16", "length_ang": 1.212, "bond_order": 0.42}, {"atoms": "O8–H16", "length_ang": 1.212, "bond_order": 0.42}]}, {"point": "intermediate 1", "what": "an adduct", "molecules": "Si₂H₅O₂F₂⁻ + HF + H₃O⁺ + 2 H₂O", "free_energy_at_25_C_kJ_per_mol": {"ωB97M-V": 36.1, "PBE0-D3(BJ)": 33.6, "r²SCAN-D4": 25.2, "LC-ωPBE-D3(BJ)": 35.4, "CCSD(T)": 47.1, "ωB97M-V in C-PCM": 43.2}, "energy_without_thermal_terms_by_ωB97M-V_kJ_per_mol": -18.3, "centre": "Si2", "centre's_charge": 1.3, "centre's_neighbours": [{"atoms": "Si2–Si4", "group": "SiH₃, which leaves", "length_ang": 2.353, "bond_order": 0.92, "charge": 0.31}, {"atoms": "Si2–F1", "group": "F", "length_ang": 1.665, "bond_order": 0.56, "charge": -0.59, "hydrogen_bonds_accepted": 1, "angle_from_the_leaving_atom": 115}, {"atoms": "Si2–F3", "group": "F", "length_ang": 1.705, "bond_order": 0.49, "charge": -0.65, "hydrogen_bonds_accepted": 0, "angle_from_the_leaving_atom": 94}, {"atoms": "Si2–O6", "group": "O(O)", "length_ang": 1.9, "bond_order": 0.42, "charge": -0.46, "hydrogen_bonds_accepted": 1, "angle_from_the_leaving_atom": 91}, {"atoms": "Si2–H11", "group": "H", "length_ang": 1.483, "bond_order": 0.85, "charge": -0.21, "angle_from_the_leaving_atom": 129}]}, {"point": "saddle 2", "what": "Between the two ends of its descents, Si2–O5 forms, Si4–O6 forms, Si2–Si4 breaks and O5–O6 breaks.", "unstable_mode_per_cm": "446i", "that_mode_mostly_changes": ["O5–O6", "Si4–O6"], "free_energy_at_25_C_kJ_per_mol": {"ωB97M-V": 58.2, "PBE0-D3(BJ)": 48.3, "r²SCAN-D4": 14.2, "LC-ωPBE-D3(BJ)": 74.9, "CCSD(T)": 62.7, "ωB97M-V in C-PCM": 68.9}, "energy_without_thermal_terms_by_ωB97M-V_kJ_per_mol": 11.5, "centre": "Si2", "centre's_charge": 1.4, "centre's_neighbours": [{"atoms": "Si2–Si4", "group": "SiH₃, which leaves", "length_ang": 2.425, "bond_order": 0.74, "charge": 0.33}, {"atoms": "Si2–F1", "group": "F", "length_ang": 1.694, "bond_order": 0.49, "charge": -0.64, "hydrogen_bonds_accepted": 0, "angle_from_the_leaving_atom": 87}, {"atoms": "Si2–F3", "group": "F", "length_ang": 1.651, "bond_order": 0.58, "charge": -0.6, "hydrogen_bonds_accepted": 0, "angle_from_the_leaving_atom": 123}, {"atoms": "Si2–O5", "group": "OH₂(O)", "length_ang": 2.859, "bond_order": 0.04, "charge": -0.38, "hydrogen_bonds_accepted": 0, "angle_from_the_leaving_atom": 106}, {"atoms": "Si2–O6", "group": "O(O)", "length_ang": 1.765, "bond_order": 0.56, "charge": -0.53, "hydrogen_bonds_accepted": 1, "angle_from_the_leaving_atom": 76}, {"atoms": "Si2–H11", "group": "H", "length_ang": 1.476, "bond_order": 0.85, "charge": -0.22, "angle_from_the_leaving_atom": 126}], "other_changing_bonds": [{"atoms": "Si4–O6", "length_ang": 2.619, "bond_order": 0.15}, {"atoms": "O5–O6", "length_ang": 1.614, "bond_order": 0.77}], "other_imaginary_modes_counted_as_real_per_cm": ["8i"]}, {"point": "the products' complex", "molecules": "Si₂H₄OF₃⁻ + H₃O⁺ + 3 H₂O", "free_energy_at_25_C_kJ_per_mol": {"ωB97M-V": -552.8, "PBE0-D3(BJ)": -525.7, "r²SCAN-D4": -547.9, "LC-ωPBE-D3(BJ)": -540.0, "CCSD(T)": -554.5, "ωB97M-V in C-PCM": -544.7}, "energy_without_thermal_terms_by_ωB97M-V_kJ_per_mol": -618.7, "centre": "Si2", "centre's_charge": 1.75, "centre's_neighbours": [{"atoms": "Si2–Si4", "group": "SiH₃(O), which leaves", "length_ang": 3.032, "bond_order": 0, "charge": 1.02}, {"atoms": "Si2–F1", "group": "F", "length_ang": 1.657, "bond_order": 0.57, "charge": -0.58, "hydrogen_bonds_accepted": 1}, {"atoms": "Si2–F3", "group": "F", "length_ang": 1.73, "bond_order": 0.47, "charge": -0.62, "hydrogen_bonds_accepted": 1}, {"atoms": "Si2–O6", "group": "O(Si)", "length_ang": 1.674, "bond_order": 0.67, "charge": -1.0, "hydrogen_bonds_accepted": 1}, {"atoms": "Si2–F7", "group": "F", "length_ang": 1.717, "bond_order": 0.49, "charge": -0.65, "hydrogen_bonds_accepted": 0}, {"atoms": "Si2–H11", "group": "H", "length_ang": 1.473, "bond_order": 0.83, "charge": -0.23}]}], "barrier": {"at_25_C_kJ_per_mol": {"ωB97M-V": 58.2, "PBE0-D3(BJ)": 48.3, "r²SCAN-D4": 25.2, "LC-ωPBE-D3(BJ)": 74.9, "CCSD(T)": 62.7, "ωB97M-V in C-PCM": 68.9}, "range_over_the_methods_kJ_per_mol": 49.7, "that_range_as_percent_of_ωB97M-V's_barrier": 85, "by_ωB97M-V_it_runs": "from the separate reactants to saddle 2", "its_parts_by_ωB97M-V_kJ_per_mol": {"energy_in_a_vacuum": 23.9, "the_continuum": -12.4, "zero_point_energy": -1.6, "thermal_enthalpy": 1.1, "minus_T_times_entropy": 47.2}, "the_same_rise_by_the_structures'_B3LYP-D4_kJ_per_mol": 49.7}, "rates": [{"celsius": 25, "barrier_by_ωB97M-V_kJ_per_mol": 58.2, "log10_of_the_rate_per_second_with_1_mol_per_L_of_etchant_with_its_parts_together": {"ωB97M-V": 2.6, "PBE0-D3(BJ)": 4.3, "r²SCAN-D4": 8.4, "LC-ωPBE-D3(BJ)": -0.3, "CCSD(T)": 1.8, "ωB97M-V in C-PCM": 0.7}}, {"celsius": 80, "barrier_by_ωB97M-V_kJ_per_mol": 67.6, "log10_of_the_rate_per_second_with_1_mol_per_L_of_etchant_with_its_parts_together": {"ωB97M-V": 2.9, "PBE0-D3(BJ)": 4.3, "r²SCAN-D4": 7.7, "LC-ωPBE-D3(BJ)": 0.4, "CCSD(T)": 2.2, "ωB97M-V in C-PCM": 1.3}}], "other_minima": [{"point": "intermediate 2", "what": "an adduct", "molecules": "Si₂H₄F₃⁻ + H₂O₂ + H₃O⁺ + 2 H₂O", "free_energy_at_25_C_kJ_per_mol": {"ωB97M-V": 12.2, "PBE0-D3(BJ)": 14.4, "r²SCAN-D4": 9.7, "LC-ωPBE-D3(BJ)": 13.3, "CCSD(T)": 24.2, "ωB97M-V in C-PCM": 28.1}, "energy_without_thermal_terms_by_ωB97M-V_kJ_per_mol": -47.7, "centre": "Si2", "centre's_charge": 1.34, "centre's_neighbours": [{"atoms": "Si2–Si4", "group": "SiH₃, which leaves", "length_ang": 2.352, "bond_order": 0.93, "charge": 0.3}, {"atoms": "Si2–F1", "group": "F", "length_ang": 1.712, "bond_order": 0.49, "charge": -0.66, "hydrogen_bonds_accepted": 0, "angle_from_the_leaving_atom": 95}, {"atoms": "Si2–F3", "group": "F", "length_ang": 1.666, "bond_order": 0.56, "charge": -0.58, "hydrogen_bonds_accepted": 1, "angle_from_the_leaving_atom": 116}, {"atoms": "Si2–F7", "group": "F", "length_ang": 1.834, "bond_order": 0.38, "charge": -0.61, "hydrogen_bonds_accepted": 2, "angle_from_the_leaving_atom": 88}, {"atoms": "Si2–H11", "group": "H", "length_ang": 1.478, "bond_order": 0.87, "charge": -0.21, "angle_from_the_leaving_atom": 128}]}], "net_reaction": {"about": "That bond's reaction with the neutral reagent, between separate molecules in the continuum with no explicit water, each at 1 mol/L but for water, which is pure. The path's own products may differ from these, as by taking up water. Against eight measured equilibria, ωB97M-V's net reactions are 28 kJ/mol (109%) too favourable for the four in which HF replaces a borate's OH, and 6 (47%) off on average for the rest.", "smiles": "F[SiH](F)[SiH3] + OO >> F[SiH](F)O[SiH3] + O", "free_energy_at_25_C_kJ_per_mol": {"ωB97M-V": -552.1, "PBE0-D3(BJ)": -526.7, "r²SCAN-D4": -542.3, "LC-ωPBE-D3(BJ)": -540.4, "CCSD(T)": -564.0, "ωB97M-V in C-PCM": -554.6}, "energy_without_thermal_terms_by_ωB97M-V_kJ_per_mol": -567.7}, "other_saddles_or_held_points": {"about": "These are the structures' own B3LYP-D4 energies, with no thermal terms, above the reactants' complex. None is on the paths above.", "list": [{"between": ["the reactants' complex", "intermediate 2"], "is_a_saddle": true, "energy_kJ_per_mol": 12.5, "changing_bonds_ang": ["Si–F 2.46", "F–H 1.12", "O–H 1.23"]}, {"between": ["the reactants' complex", "the products' complex"], "is_a_saddle": true, "energy_kJ_per_mol": 72.4, "changing_bonds_ang": ["Si–Si 2.51", "Si–O 3.03", "Si–O 1.78", "Si–O 2.57", "O–O 1.75", "O–H 1.39", "O–H 1.07", "F–H 1.03", "O–H 1.44"]}]}, "starts_in_the_search": 8803, "series": ["Si–SiH₃, with H or F on the centre, in which what changes is the number of F groups on the centre", "SiHF₂–SiH₃ with each etchant"], "structures_ang": {"the separate cluster": ["F 0.744 1.172 1.769", "Si -0.167 1.025 0.436", "F 0.447 2.118 -0.592", "Si 0.087 -1.126 -0.465", "H -1.520 1.492 0.795", "H -0.664 -1.192 -1.743", "H 1.530 -1.375 -0.700", "H -0.457 -2.113 0.500"], "the reactants' complex": ["F -0.241 -0.983 3.065", "Si -0.211 0.113 1.856", "F -1.154 1.296 2.468", "Si 1.975 0.913 1.637", "O -0.324 2.076 -0.215", "O 0.311 1.931 -1.500", "F -2.854 1.495 -0.959", "O -2.352 -0.683 -1.839", "O 0.335 -0.779 -1.772", "O 1.271 -1.999 0.484", "H -0.980 -0.490 0.762", "H 2.869 0.137 2.535", "H 2.454 0.779 0.243", "H 2.020 2.342 2.041", "H -1.282 1.989 -0.438", "H 0.384 0.945 -1.604", "H -2.660 0.549 -1.326", "H -1.361 -0.795 -1.812", "H -2.713 -1.383 -1.271", "H 0.773 -1.127 -2.563", "H 0.720 -1.272 -1.004", "H 0.805 -2.822 0.704", "H 2.213 -2.233 0.509"], "saddle 1": ["F 0.671 1.746 0.754", "Si 1.146 1.765 -0.834", "F 2.356 2.918 -0.531", "Si 2.740 0.180 -1.549", "O -1.547 0.895 -0.970", "O -0.205 0.402 -1.185", "F -2.703 -2.459 0.358", "O -0.101 -1.700 0.014", "O -0.067 -0.423 2.360", "O -2.641 -0.259 1.327", "H 0.324 2.657 -1.672", "H 3.478 0.762 -2.703", "H 3.716 -0.043 -0.448", "H 2.194 -1.136 -1.965", "H -1.984 0.676 -1.814", "H -0.169 -0.662 -0.607", "H -2.737 -1.523 0.803", "H -0.985 -2.136 -0.009", "H 0.006 -1.394 0.957", "H 0.344 -0.641 3.210", "H 0.344 0.409 2.057", "H -1.842 -0.290 1.903", "H -2.338 0.257 0.545"], "intermediate 1": ["F 0.502 0.694 -1.168", "Si -0.784 1.636 -0.688", "F -0.652 2.599 -2.089", "Si -0.237 3.403 0.768", "O 0.080 0.398 1.665", "O -1.053 0.452 0.773", "F -1.889 -1.753 0.503", "O 0.201 -2.938 -0.439", "O 1.771 -1.740 1.148", "O 0.561 -1.673 -2.629", "H -2.126 1.127 -1.058", "H -0.798 3.240 2.135", "H -0.745 4.691 0.222", "H 1.242 3.533 0.890", "H 1.422 -1.837 -3.047", "H -0.335 0.497 2.541", "H -1.508 -0.763 0.627", "H 0.893 -2.521 0.215", "H -0.681 -2.586 -0.114", "H 1.197 -0.984 1.420", "H 1.967 -2.228 1.963", "H 0.607 -0.758 -2.285", "H 0.366 -2.489 -1.354"], "saddle 2": ["F -2.798 0.398 2.808", "Si -1.934 0.404 1.351", "F -1.806 -1.241 1.314", "Si -0.321 1.834 2.463", "O -0.984 0.078 -1.326", "O -0.673 0.668 0.144", "F 2.224 -1.598 -1.612", "O 1.073 0.745 -2.663", "O 1.846 -0.466 0.464", "O -0.466 -2.398 -1.164", "H -3.062 0.844 0.507", "H 0.011 1.175 3.756", "H -1.074 3.086 2.749", "H 0.949 2.205 1.793", "H -0.177 0.426 -1.880", "H 2.477 0.259 0.600", "H 0.493 -2.409 -1.352", "H 1.609 -0.066 -2.545", "H 0.905 0.811 -3.617", "H 0.959 -0.038 0.375", "H 2.105 -1.108 -0.704", "H -0.551 -2.661 -0.232", "H -0.805 -0.947 -1.229"], "the products' complex": ["F 0.435 0.613 -1.968", "Si -1.111 0.091 -1.677", "F -1.306 1.409 -0.574", "Si -1.180 -2.669 -0.425", "O 2.457 -0.349 -0.271", "O -1.233 -1.006 -0.418", "F -0.878 -1.168 -2.822", "O -0.767 -0.039 2.145", "O 1.504 1.033 1.687", "O 0.589 3.063 0.415", "H -2.255 0.596 -2.454", "H 0.127 -3.166 -0.912", "H -2.279 -3.235 -1.240", "H -1.357 -3.076 0.989", "H 1.893 -0.056 -1.012", "H 1.936 0.474 0.945", "H 0.185 3.741 0.980", "H -1.023 -0.362 1.248", "H -0.765 -0.823 2.717", "H 1.202 1.905 1.235", "H 3.363 -0.113 -0.525", "H -0.163 2.583 -0.001", "H 0.624 0.556 1.937"], "intermediate 2": ["F -1.825 0.619 3.225", "Si -1.628 0.241 1.567", "F -0.476 -0.906 1.934", "Si -0.834 2.375 0.982", "O -0.446 0.825 -2.459", "O 0.984 0.845 -2.341", "F -1.406 -0.237 -0.190", "O -0.427 -2.635 -0.958", "O 1.785 -1.395 -1.173", "O 2.221 -0.859 1.283", "H -3.006 -0.285 1.456", "H 0.476 2.262 0.278", "H -0.647 3.279 2.149", "H -1.779 3.038 0.040", "H -0.746 0.410 -1.612", "H 1.167 1.650 -1.818", "H -0.811 -2.919 -1.803", "H -0.960 -1.859 -0.672", "H 0.918 -1.961 -1.136", "H 2.012 -1.159 -0.193", "H 1.530 -0.534 -1.624", "H 1.314 -0.825 1.648", "H 2.585 0.030 1.419"]}, "run_times": ["search by a learned potential (OrbMol-v2) plus a model of solvation, 2 runs (15 to 23 atoms): 381 to 1,111 s each on 16 vCPUs (AMD EPYC).", "convergence of saddles, with the descents to their ends, by B3LYP-D4 in C-PCM water, in PySCF, 4 runs (23 atoms): 447 to 925 s each on 8 vCPUs (AMD EPYC, Intel Xeon).", "relaxation of the lowest candidates by B3LYP-D4 in C-PCM water, in PySCF, 6 runs (23 atoms): 44 to 349 s each on 8 vCPUs (AMD EPYC, Intel Xeon).", "vibrations by B3LYP-D4 in C-PCM water, in PySCF, 6 runs (23 atoms): 484 to 650 s each on 16 vCPUs (AMD EPYC, Intel Xeon).", "def2-TZVPD single points in PySCF, in four functionals in SMD water, and in ωB97M-V also in C-PCM and a vacuum, 15 runs (3 to 23 atoms): 18 to 913 s each on 4 vCPUs (AMD EPYC, Intel Xeon).", "search by a learned potential (OrbMol-v2) plus a model of solvation, 4 runs (3 to 9 atoms): 10 to 161 s each on 4 vCPUs (AMD EPYC).", "relaxation of the lowest candidates by B3LYP-D4 in C-PCM water, in PySCF, 5 runs (3 to 15 atoms): 17 to 128 s each on 4 vCPUs (AMD EPYC, Intel Xeon).", "vibrations by B3LYP-D4 in C-PCM water, in PySCF, 5 runs (3 to 15 atoms): 7 to 336 s each on 4 vCPUs (AMD EPYC, Intel Xeon)."]}